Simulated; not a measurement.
{"formula": "La2HfIr4Ge3", "space_group": "P-4m2", "property": "relaxed structure and formation energy", "method": {"name": "r²SCAN", "program": "dft", "known_error": "On alloys and other crystals with few anions or none in our tests, it missed measured formation enthalpies by 0.05 eV per atom and volumes by 1.5% on average. Its competing phases and elements may have used any of our builds. Put on one zero, their energies agreed within 0.13 meV per atom in nine of ten, but about one magnetic run in fifty ended in another state."}, "notes": ["A learned potential took the relaxation's first steps, and DFT finished it. No distortion of lower symmetry was looked for, except any that an order of spins or orbitals brings, so the crystal may be unstable against one.", "The values with spin–orbit coupling rest on a further run, with no atom moved. All the others leave it out.", "The hull is built from a list of measured and predicted phases of these elements, in the same method. Most of those were relaxed by a learned potential and then loosely by DFT, which in a few left the potential's cell as it was.", "In our tests the cohesive energies of 22 transition metals missed by 0.4 eV per atom on average, and a compound carries its elements' errors in proportion.", "The states at the Fermi level are averaged over about 0.1 eV.", "A label such as Ir1 counts that element's sites, in the structure's order.", "The formation energy is relative to double hcp La, hcp Hf, fcc Ir and diamond Ge.", "Our list of phases has no other structure of this formula, so none was compared."], "values": {"formation_energy_eV_per_atom": -0.919, "energy_above_hull_meV_per_atom": 15, "cohesive_energy_eV_per_atom": 6.36, "band_gap_eV": 0.0, "states_at_fermi_level_per_eV_per_atom": 0.4, "unenhanced_sommerfeld_coefficient_mJ_per_K2_per_mol_of_atoms": 0.95, "density_g_per_cm3": 12.38, "volume_Å3_per_atom": 19.36, "magnetic_order": "none", "formation_energy_with_spin_orbit_eV_per_atom": -0.91, "band_gap_with_spin_orbit_eV": 0.0, "states_at_fermi_level_with_spin_orbit_per_eV_per_atom": 0.41, "dimensions_of_bonding": 3, "is_polar": false, "nearest_neighbours_Å": {"Ir–Ge": 2.5, "Hf–Ir": 2.64, "La–Ge": 3.23}, "neighbours": {"La": "6 Ge (4 at 3.23 and 2 at 3.55 Å), 8 Ir (4 at 3.24 and 4 at 3.34 Å) and 2 Hf at 3.55 Å [1 more Ge at 3.94 Å]", "Hf": "4 Ir at 2.64 Å, 4 Ge at 2.98 Å and 4 La at 3.55 Å [distorted cuboctahedron]", "Ir1 and Ir2": "4 Ge at 2.50 Å, 4 Ir at 2.98 Å and 4 La at 3.34 Å", "Ir3": "3 Ge (1 at 2.51 and 2 at 2.64 Å), 2 Hf at 2.64 Å and 4 La at 3.24 Å", "Ge1": "4 Ir at 2.64 Å, 4 Hf at 2.98 Å and 4 La at 3.55 Å [distorted cuboctahedron]", "Ge2": "5 Ir (4 at 2.50 and 1 at 2.51 Å) and 4 La at 3.23 Å"}, "lowest_mixture_of_other_formulas": [{"formula": "La3Ir4Ge4", "space_group": "Immm", "share_of_atoms": 0.55, "formation_energy_eV_per_atom": -0.922, "structure_is_by_analogy": true}, {"formula": "LaIr2Ge2", "space_group": "P4/nmm", "share_of_atoms": 0.25, "formation_energy_eV_per_atom": -0.869, "structure_is_from": "the Materials Project"}, {"formula": "HfIr", "space_group": "Cmcm", "share_of_atoms": 0.2, "formation_energy_eV_per_atom": -1.053, "structure_is_by_analogy": true}], "energy_above_that_mixture_meV_per_atom": 15}, "structure": {"cell": {"a": 4.214, "c": 10.902}, "sites": [["La", "2g", 0, 0.5, 0.2619], ["Hf", "1a", 0, 0, 0], ["Ir", "1c", 0.5, 0.5, 0.5], ["Ir", "1d", 0, 0, 0.5], ["Ir", "2g", 0, 0.5, 0.8539], ["Ge", "1b", 0.5, 0.5, 0], ["Ge", "2g", 0, 0.5, 0.6233]], "relaxed_in": "r²SCAN", "before_relaxation": {"source": "a calculated one from the Alexandria database", "space_group": "P-4m2", "cell": {"a": 4.235, "c": 10.973}, "sites": [["La", "2g", 0, 0.5, 0.2617], ["Hf", "1a", 0, 0, 0], ["Ir", "1c", 0.5, 0.5, 0.5], ["Ir", "1d", 0, 0, 0.5], ["Ir", "2g", 0, 0.5, 0.8541], ["Ge", "1b", 0.5, 0.5, 0], ["Ge", "2g", 0, 0.5, 0.6242]]}}, "notes_on_the_results": {"notes": ["The relaxed crystal is itself among the listed phases, one from Alexandria.", "No lower state came from starting with parallel or opposed spins."]}, "run_times": {"relaxation_and_ground_state": ["The learned potential PET-MAD, first guess at the structure, which DFT may not use (10 atoms): 14 s on 4 vCPUs (AMD EPYC).", "r²SCAN single point, 9 runs (10 atoms): from 15 s (196 k-points, light settings) to 42 s (196 k-points, spin-polarised, light settings) on 4 vCPUs (AMD EPYC), summing to 3.9 min.", "r²SCAN single point, 3 runs (20 atoms, spin-polarised, light settings): from 21 s (98 k-points) to 39 s (108 k-points) on 16 vCPUs (AMD EPYC), summing to 82 s.", "r²SCAN relaxation (10 atoms, 196 k-points, 5 steps): 38 s on 4 vCPUs (AMD EPYC).", "r²SCAN relaxation (10 atoms, 432 k-points, 3 steps): 14 s on 16 vCPUs (AMD EPYC).", "r²SCAN single point with band energies (10 atoms, 256 k-points, bands at 115 k-points): 16 s on 16 vCPUs (AMD EPYC).", "r²SCAN single point with density of states (10 atoms, 147 k-points, 1,176-point k-mesh for the density of states): 15 s on 16 vCPUs (AMD EPYC).", "r²SCAN+SOC single point with density of states (10 atoms, 147 k-points, 1,176-point k-mesh for the density of states): 36 s on 16 vCPUs (AMD EPYC).", "Together these used 62 vCPU-minutes."]}}